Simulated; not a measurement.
{"formula": "VCr2Ir5", "space_group": "Immm", "property": "magnetocrystalline anisotropy and orbital moments", "method": {"name": "r²SCAN with spin–orbit coupling, in the projected form, by second variation, summed by tetrahedra", "program": "dft", "known_error": "On 20 ferromagnetic metals in our tests, given their measured structures and orders, it had the measured easy direction for 16 and the anisotropy constant within a factor of two for 10, but another order can reverse its sign. r²SCAN has no unique form for spins that can tilt. On 60 random magnets with small cells, in the DFT code but with smearing, older PAW data and coarser k-meshes, the spin–orbit part in its multicollinear form, which we trust less, differed from the projected form's by a median of 21%, and had the other sign for 6. In the projected form, second variation came within 10% of self-consistent runs for 56 of the 58 of those that had both."}, "notes": ["In the calculated order, spins are opposed in all of the Cr1–Cr2 pairs at 2.71 Å. An element's sites are numbered as they come in the structure. The real crystal's pattern can be another.", "With so heavy an element, second variation can be a third off a self-consistent result.", "The anisotropy is for 0 K, and includes the dipolar energy. We haven't tested the orbital moments against measurements.", "The remaining notes are on the crystal's structure and ground state.", "r²SCAN puts the magnetic metals Cr, Fe and Co too low in energy beside many of their compounds, so one that has been made can seem unstable, most of all where that element is among its competing phases.", "r²SCAN can give a metal moments that are too large, or that the real one lacks, and can choose the wrong order."], "caution": "Some of these results are doubtful; see the notes after them.", "values": {"anisotropy_constant_MJ_per_m3": 0.17, "anisotropy_energy_meV_per_magnetic_atom": 0.057, "hard_axis": "c", "direction_is_clear_of_the_k_point_error": false, "spin_magnetisation_T": 0.08, "orbital_moments_μB": {"spins along a": {"V": -0.019, "Cr1": 0.053, "Cr2": 0.061, "Ir1": 0.085, "Ir2": 0.022}, "spins along b": {"V": -0.013, "Cr1": 0.046, "Cr2": 0.065, "Ir1": 0.038, "Ir2": 0.016}}}, "structure": {"cell": {"a": 5.41, "b": 5.426, "c": 7.484}, "sites": [["V", "2a", 0, 0, 0], ["Cr", "2c", 0.5, 0.5, 0], ["Cr", "2d", 0.5, 0, 0.5], ["Ir", "2b", 0, 0.5, 0.5], ["Ir", "8k", 0.25, 0.25, 0.25]], "relaxed_in": "r²SCAN", "starting_structure": "a calculated one from the Alexandria database"}, "ground_state": {"method": "r²SCAN", "program": "dft", "energy_above_hull_meV_per_atom": 32, "magnetic_order": "ferrimagnetic"}, "notes_on_the_results": {"notes": ["Spin–orbit coupling is added to the collinear state by second variation. In r²SCAN the spin moments within atomic spheres are V −0.24, Cr1 −2.46, Cr2 2.73, Ir1 0.28, Ir2 0.08 μB.", "The easiest direction comes out as a. Spins along b cost 0.057 meV per magnetic atom more, and along c, the hardest, 2.582. The barrier between the first two is K = 0.17 MJ/m³, to within about 0.11 from the k-points and how they are summed. K is too near its error, so which direction is easier isn't settled.", "In meV per magnetic atom, the energy along b less that along a is made of +0.157 from spin–orbit coupling in second variation with smearing, −0.059 from removing the smearing and −0.040 from the dipolar fields between the atoms (without a sample's shape). Half the change in each element's spin–orbit energy is V +0.012, Cr +0.030, Ir +0.306. That splits what two elements cause together equally between them, and would add up to the first part if second order were exact. Here the shares add up to +0.348, which is far from it, so they are at best a rough guide to which element causes the anisotropy.", "Orbital moments are means over a site's atoms, projected on orthogonalised (Löwdin) atomic orbitals, in second variation, and positive where parallel to the atom's spin.", "The anisotropy field 2|K|/M would be 5.1 T and the hardness 5.51, but no field, magnetic hardness or energy product is given as a value, since K's sign isn't settled.", "The dipolar part is summed over the spin density of the run without spin–orbit coupling. It leaves out each atom's field on itself, taking an atom to be all the points that lie nearest to it.", "In its projected form, r²SCAN sees the spin density only along the direction that is being tested, so a tilt of the spins away from that direction has no exchange field.", "The finest k-mesh has 9,261 points. The directions' energies are summed on it by tetrahedra, which have no smearing but converge more slowly with the k-mesh. The density, the spin and orbital moments and the elements' shares have a Gaussian smearing of 0.1 eV. The PAW data and the cutoff, of 627 eV, are the defaults of the DFT code."]}, "run_times": {"this_property": ["r²SCAN single point (8 atoms, 7×7×7 k-mesh, spin-polarised): 46 s on 4 vCPUs (Intel Xeon).", "NumPy and SciPy, dipolar sum over the spin density: 6 s on 4 vCPUs (Intel Xeon).", "r²SCAN single point with force-theorem magnetic anisotropy, continued from the converged state, 2 runs (8 atoms, 7×7×7 k-mesh, spin-polarised): 6.0 min (14×14×14 k-mesh for the non-self-consistent bands) and 12 min (21×21×21 k-mesh for the non-self-consistent bands) on 4 vCPUs (Intel Xeon).", "Together these used 74 vCPU-minutes."]}}